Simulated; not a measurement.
{"formula": "Fr2YCuCl6", "space_group": "Fm-3m", "property": "spin–orbit splittings at the band edges", "method": {"name": "r²SCAN with spin–orbit coupling", "program": "dft", "known_error": "In our tests on 11 semiconductors with no atom heavier than tellurium, r²SCAN's split-off energies were typically 5% under the measured ones (in Carrier and Wei, arXiv:cond-mat/0403409), while its gaps are usually too narrow, and its spin splittings have had only one test against measurement (Sakano et al., arXiv:1205.3005)."}, "notes": ["The bands, and so the gap, were made self-consistent with spin–orbit coupling, with no atom moved.", "The crystal has an inversion, which with time reversal keeps every level twofold, so no band's spins are split.", "The remaining notes are on the crystal's structure and ground state.", "Nearly all the compounds of Fr from which the hull is built are copies of like elements' compounds, so a missing competing phase is likelier than usual.", "r²SCAN binds monovalent Cu in halides too weakly against divalent Cu and the metal, by 0.3 to 0.5 eV for each Cu atom in our tests against measurement. So it makes the real CuCl, CuBr and CuI unstable, and halides with less Cu too stable.", "r²SCAN+rVV10 puts Cu's and Ag's filled d levels too high, so such a compound's gap is typically 1 to 2 eV too narrow, and can close."], "values": {"r²SCAN_gap_without_the_coupling_eV": 2.88, "r²SCAN_gap_with_the_coupling_eV": 2.83, "valence_top_at": "L", "conduction_bottom_at": "Γ", "valence_spin_splitting_meV": 0, "valence_spin_splitting_coefficient_α_eV_Å": 0, "conduction_spin_splitting_meV": 0, "conduction_spin_splitting_coefficient_α_eV_Å": 0}, "structure": {"cell": {"a": 10.385}, "sites": [["Fr", "8c", 0.25, 0.25, 0.25], ["Y", "4a", 0, 0, 0], ["Cu", "4b", 0.5, 0.5, 0.5], ["Cl", "24e", 0.254, 0, 0]], "relaxed_in": "r²SCAN+rVV10", "starting_structure": "a guess, made by putting other elements into another crystal's structure, with its cell estimated from like compounds, by learned potentials and a fit to DFT's volumes"}, "ground_state": {"method": "r²SCAN+rVV10", "program": "dft", "energy_above_hull_meV_per_atom": 19, "magnetic_order": "none"}, "notes_on_the_results": {"notes": ["Without the coupling, the conduction edge at Γ is a threefold level. With it, the second pair of levels there lies under 1 meV higher than the first, and the third 62 meV higher. The closest fit to one threefold level has a split-off energy of 62 meV, with the reverse of the coupling's sign in p orbitals. That doesn't count as a value, since without the coupling another level lies only 266 meV beyond it, and may be among those pairs.", "Without the coupling, the valence edge isn't a threefold level that lies clear of the other bands, so it gets no split-off energy."]}, "run_times": {"this_property": ["r²SCAN single point, 2 runs (10 atoms): 7 s (3×3×3 k-mesh) and 10 s (5×5×5 k-mesh) on 4 vCPUs (Intel Xeon).", "r²SCAN single point with band energies, 3 runs (10 atoms, 3×3×3 k-mesh): from 8 s (bands at 7 k-points) to 10 s (bands at 21 k-points) on 4 vCPUs (Intel Xeon), summing to 27 s.", "r²SCAN+SOC single point with band energies (10 atoms, 3×3×3 k-mesh, with a search for the band edges over many further k-points): 78 s on 16 vCPUs (Intel Xeon).", "Together these used 24 vCPU-minutes."]}}